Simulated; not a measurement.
{"formula": "AgCuZnSnTe4", "space_group": "I-4", "property": "point defect", "of": {"defect": "Li on Zn's site"}, "method": {"name": "r²SCAN+rVV10 supercell at one k-point, searched from several starting structures in PBEsol, corrected for its size, and set against HSE06's band edges", "program": "VASP 6.6.1, with our DFT code for the band edges and the permittivity, and pydefect 0.10.1 for the correction", "known_error": "Twenty-four acceptors' levels were 0.26 eV from measured ones on average, and mostly too deep; formation energies were 0.5 eV off for Schottky and Frenkel pairs, nearly all in halides, and a like calculation of neutral oxygen vacancies was 0.8 eV off; those tests had no host whose gap r²SCAN closes."}, "notes": ["Charges from +1 to −1 were calculated, in a supercell of 48 atoms whose images lie 11.6 Å apart. There, at one mean-value k-point, away from Γ, VASP relaxed eight defect structures with PBEsol, and then, with r²SCAN+rVV10, the best at each charge that the defect held. A relaxation stops, often at its first step in the second functional, once it is predicted to gain under 4 meV more in the first or 8 meV in the second, and that gain is counted. One that runs out of steps may have up to 50 meV left. The size correction (after Kumagai and Oba) uses a static permittivity of 10.8 to 11.4 by axis, from our DFT code's perturbation theory with r²SCAN. That functional gives this crystal next to no gap, so the permittivity is a rough one, from a coarse k-mesh that avoids the points of high symmetry, and with the response to a field in HSE06.", "The remaining notes are on the crystal's structure and ground state.", "r²SCAN+rVV10 puts Cu's and Ag's filled d levels too high, so such a compound's gap is typically 0.6 to 1.1 eV too narrow, and can close."], "caution": "Some of these results are doubtful; see the notes after them.", "structure": {"cell": {"a": 6.198, "c": 12.423}, "sites": [["Ag", "2a", 0, 0, 0], ["Cu", "2b", 0, 0, 0.5], ["Zn", "2c", 0, 0.5, 0.25], ["Sn", "2d", 0, 0.5, 0.75], ["Te", "8g", 0.2263, 0.2468, 0.3807]], "relaxed_in": "r²SCAN+rVV10", "starting_structure": "a calculated one from the Open Quantum Materials Database"}, "values": {"host_band_gap_eV": 0.44, "stable_charges": [0, -1], "transition_levels": [{"charges": "0/-1", "above_valence_band_eV": 0.06, "below_conduction_band_eV": 0.38, "kind": "shallow acceptor"}], "formation_energy_with_fermi_level_at_valence_band_top_eV": {"0": 0.31, "-1": 0.37}, "formation_energy_with_fermi_level_in_mid_gap_eV": 0.15, "growth_for_these_energies": {"favours_the_defect": "most", "chemical_potentials_from_elements_at_0_K_eV": {"Li": -1.77, "Zn": -1.07}, "in_equilibrium_with": ["the phases into which the crystal would decompose, in its place", "elemental Te", "solid ZnTe from the Materials Project", "solid Li₂Te from the Materials Project"]}}, "ground_state": {"method": "r²SCAN+rVV10", "program": "our DFT code", "energy_above_hull_meV_per_atom": 26, "magnetic_order": "none"}, "notes_on_the_results": {"notes": ["Aligned by the mean electrostatic potential, HSE06's valence-band top lies 0.34 eV below r²SCAN+rVV10's, and its conduction-band bottom 0.12 eV above r²SCAN+rVV10's, whose bands overlap by 0.03 eV with the supercell's settings. Since its bands meet or nearly do, r²SCAN+rVV10's edges needn't be the same states as HSE06's, so whatever rests on them is rough. Spin–orbit coupling is left out, and may narrow that gap by up to a few tenths of an eV. Unless it is said below, a deep level stays put while those edges move, so its depth changes by that edge's shift.", "The level (0/−1) is shallow: no deeper state of its hole was found by a search that began in PBEsol, and a hydrogen-like model with a calculated band mass of 0.54 free-electron masses binds it by roughly 0.059 eV.", "At a charge of −1, it has 4 Te at 2.72 Å, where Zn had 4 Te at 2.66 Å.", "These energies put the crystal 26 meV per atom above its competing phases of other formulas, which is within the functional's error, so it is taken as level with them, which narrows the chemical potentials' range or fixes them.", "With the Fermi level less than 0.07 eV below the conduction-band bottom its energy is below zero, so it would form until it had pushed the Fermi level back.", "With so narrow a gap in r²SCAN the bands are far from parabolic, so the band mass is rough, and so is a shallow level's depth. Only the nearest neighbours are listed, so longer bonds may be left out."]}, "run_times": {"this_property": ["Our DFT code, r²SCAN single point, 2 runs (8 atoms): 9 s (36 k-points) and 49 s (432 k-points) on 4 vCPUs (Intel Xeon).", "Our DFT code, r²SCAN single point with band energies, 3 runs (8 atoms): from 30 s (75 k-points, bands at 4 k-points) to 54 s (200 k-points, bands at 143 k-points) on 4 vCPUs, summing to 1.9 min.", "Our DFT code, r²SCAN single point with band energies (8 atoms, 200 k-points, bands at 476 k-points): 4 s on one H100 GPU.", "Our DFT code, HSE06 single point with band energies, 2 runs (8 atoms, 75 k-points): 65 s (bands at 3 k-points) and 1.9 min (bands at 2 k-points) on 16 vCPUs (AMD EPYC).", "Our DFT code, HSE06 single point (8 atoms, 75 k-points): 60 s on 16 vCPUs (Intel Xeon 6975P-C).", "Our DFT code, r²SCAN DFPT permittivity and Born charges with their ground state, stopped by an error (8 atoms, 32 k-points): 11 s on 16 vCPUs (AMD EPYC).", "Our DFT code, HSE06 DFPT permittivity and Born charges with their ground state (8 atoms, 32 k-points): 26 min on 16 vCPUs (Intel Xeon 6975P-C).", "Our DFT code, r²SCAN DFPT Γ-point phonons with their ground state (8 atoms, 32 k-points): 63 min on 4 vCPUs (Intel Xeon 6975P-C).", "pydefect, finite-size charge corrections, 7 runs: 2 to 3 s each on 4 vCPUs (AMD EPYC), summing to 20 s.", "Its runs, timed or not, include those on the perfect crystal, and any on an element, but not those behind its hull of competing phases."]}}